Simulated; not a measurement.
{"formula": "Dy3Cu4Sn4", "space_group": "Immm", "property": "electric field gradients and quadrupole couplings", "method": {"name": "r²SCAN", "program": "our DFT code", "known_error": "In our tests on 74 crystals, 83 quadrupole couplings of various elements lay typically 10% from the measured ones, and within 25% four times in five, though small ones can be far off."}, "notes": ["The gradients are for atoms at rest. Vzz is the tensor's principal value of largest size. A coupling is the size of eQVzz/h, for the isotope's tabulated quadrupole moment Q (Stone, IAEA, INDC(NDS)-0833, 2021). A site's number counts its element's sites in the structure's order.", "Spin–orbit coupling is left out, which can move the gradients at and beside Sn. In our tests it moved some heavy elements' by next to nothing, and Bi's in Bi₂Se₃ by over half.", "In our tests on five metals of lanthanides with 4f in the core, each relaxed in both codes, our DFT code's and VASP's gradients at atoms other than the lanthanide and Pt differed by up to a quarter, and small ones and their asymmetries by more.", "Any hyperfine field from the 4f moments of Dy is left out.", "The remaining notes are on the crystal's structure and ground state.", "Dy is calculated as trivalent, with its 4f electrons held in the core, so their moment and levels are left out. Its PAW file is pslibrary's, regenerated with an added f projector that was set by agreement with VASP.", "The ground state's values with spin–orbit coupling are our DFT code's without it, plus the changes that VASP finds in r²SCAN, since our DFT code can't add it with our PAW files that hold 4f electrons in the core."], "caution": "Some of these results are doubtful; see the notes after them.", "values": {"sites": {"Dy1": {"Vzz_1e21_V_per_m2": null}, "Dy2": {"Vzz_1e21_V_per_m2": null}, "Cu": {"Vzz_1e21_V_per_m2": -1.83, "asymmetry": 0.71, "Vzz_axis": "at 15° to its shortest bond (to Cu)", "isotope": "63Cu", "quadrupole_coupling_size_MHz": 9.72, "highest_NQR_line_MHz": 5.25}, "Sn1": {"Vzz_1e21_V_per_m2": 10.6, "asymmetry": 0.45}, "Sn2": {"Vzz_1e21_V_per_m2": 11.0, "asymmetry": 0.57}}}, "structure": {"cell": {"a": 4.441, "b": 6.912, "c": 14.623}, "sites": [["Dy", "2a", 0, 0, 0], ["Dy", "4j", 0.5, 0, 0.3682], ["Cu", "8l", 0, 0.3132, 0.3295], ["Sn", "4h", 0, 0.2026, 0.5], ["Sn", "4i", 0, 0, 0.2164]], "relaxed_in": "r²SCAN", "starting_structure": "a calculated one from the Materials Project"}, "ground_state": {"method": "r²SCAN", "program": "our DFT code", "energy_above_hull_meV_per_atom": 0, "magnetic_order_without_4f_moments": "none"}, "notes_on_the_results": {"notes": ["In 10²¹ V/m², Vzz comes out as −7.24 (asymmetry 0.30) at Dy1 and +4.84 (asymmetry 0.42) at Dy2. That isn't given as a value, since the 4f electrons are frozen as a round shell, which leaves out their own gradient.", "By Löwdin's projections, Cu's d orbitals hold 9.75 electrons, and dxy + dx²−y² − (dxz + dyz)/2 − dz² is +0.01, with z along the axis of Vzz. These counts move charge from anions to cations, so they compare only between sites with like neighbours, and to about 0.03 electron. A positive imbalance makes Vzz more positive, but uneven p orbitals, which aren't counted, often outweigh it.", "At Sn1 and Sn2, a coarser mesh of k-points may change the gradient by up to a quarter, or by 0.04 × 10²¹ V/m² where it is small."]}, "run_times": {"this_property": ["Our DFT code, r²SCAN single point with electric field gradients (11 atoms, 960 k-points): 17 s on 16 vCPUs (AMD EPYC).", "Our DFT code, r²SCAN single point with electric field gradients (11 atoms, 432 k-points): 34 s on 4 vCPUs (AMD EPYC).", "Our DFT code, r²SCAN single point (11 atoms, 432 k-points): 48 s on 4 vCPUs (AMD EPYC).", "Together these used 10 vCPU-minutes."]}}